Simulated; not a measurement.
{"formula": "In4As3P", "space_group": "P-43m", "property": "core-level binding energy in X-ray photoemission", "of": {"line": "As 3d5/2"}, "method": {"name": "HSE06 without the valence electrons' spin–orbit coupling, with a core electron taken out of one atom in a supercell of 32 atoms, and the valence electrons relaxed (ΔSCF)", "program": "dft", "known_error": "In our tests without moments, this calculation in HSE06 put 15 measured lines of elements past Ti too low by 0.4 to 2.8 eV, so only differences between one element's crystals should be set against measurements."}, "notes": ["The hole leaves the supercell charged. The DFT code adds 0.18 eV for its periodic images, with the electrons' permittivity of 12.1 that it gives in r²SCAN.", "Counted from the valence band's top, an energy tells as much of that top as of the atom's charge, and a spectrum that is counted from the Fermi level would lie higher.", "The energies are the calculation's own, with no measured line to set their scale. In the supercell, the DFT code's search for a lower state of the electrons was off. Satellites, vibrations and surfaces are left out."], "caution": "The crystal's structure or ground state is in some doubt; see the notes after the results.", "structure": {"cell": {"a": 6.032}, "sites": [["In", "4e", 0.246, 0.246, 0.246], ["As", "3c", 0, 0.5, 0.5], ["P", "1a", 0, 0, 0]], "relaxed_in": "r²SCAN+rVV10", "starting_structure": "an ordered model of a disordered alloy, made by putting other elements into a structure from the Materials Project or the Crystallography Open Database and relaxing it with the learned potential PET-OMat"}, "values": {"binding_energy_from_the_valence_band_top_eV": 39.71, "counted_from": "the valence band's top"}, "ground_state": {"method": "r²SCAN+rVV10", "program": "dft", "energy_above_hull_meV_per_atom": 3, "magnetic_order": "none"}, "notes_on_the_results": {"notes": ["The same calculation in plain r²SCAN gives 40.78 eV. Part of that difference is the core's own, and alike in all of the element's crystals.", "The remaining notes are on the crystal's structure and ground state.", "In r²SCAN+rVV10, a gap as narrow as this crystal's is often half the real one, or less."]}, "run_times": {"this_property": ["HSE06 single point (8 atoms, 32 k-points): 10 s on 16 vCPUs (AMD EPYC).", "r²SCAN DFPT permittivity and Born charges with their ground state (8 atoms, 128 k-points, 686-point k-mesh for the density and further k-points of its own for the field's response): 25 s on 16 vCPUs (AMD EPYC).", "pydefect, image-charge correction: 1 s on 4 vCPUs (AMD EPYC).", "HSE06 ΔSCF core-level binding energy from a ground state and a spin-polarised core-hole run (32 atoms, 2×2×2 k-mesh): 12 min on 16 vCPUs (AMD EPYC).", "r²SCAN+rVV10 single point (8 atoms, 32 k-points): 6 s on 4 vCPUs (Intel Xeon).", "r²SCAN single point (8 atoms, 32 k-points): 7 s on 4 vCPUs (AMD EPYC).", "r²SCAN ΔSCF core-level binding energy from a ground state and a spin-polarised core-hole run (32 atoms, 2×2×2 k-mesh): 29 s on 16 vCPUs (AMD EPYC).", "Together these used 3.5 vCPU-hours."]}}